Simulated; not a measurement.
{"formula": "Sr2PdZn6", "space_group": "P-3m1", "property": "Bader charges", "method": {"name": "r²SCAN, with Bader's analysis of the density", "program": "our DFT code", "known_error": "In our tests on over 100 crystals, our DFT code's and VASP's mean charges of an element differed by 0.01 e in the median, and by about 0.3 e at most, in perchlorates, where our DFT code's match a calculation with all the electrons."}, "notes": ["A Bader charge is not an oxidation state: in a salt it's usually smaller, and in an alloy it also counts how the atoms share the space.", "Our own script averages the atoms' charges, and gives any maximum of the density on a bond between two like atoms of a non-metal or metalloid to those atoms.", "Electrons between the atoms, as in an electride, count as an atom's unless the density has a maximum there."], "values": {"mean_charges_e": {"Sr": 1.32, "Pd": -1.04, "Zn": -0.27}, "mean_basin_volumes_Å3": {"Sr": 18.7, "Pd": 25.1, "Zn": 19.3}}, "structure": {"cell": {"a": 5.847, "c": 6.028}, "sites": [["Sr", "2d", "1/3", "2/3", 0.1471], ["Pd", "1a", 0, 0, 0], ["Zn", "6i", 0.1714, 0.8286, 0.6613]], "relaxed_in": "r²SCAN", "starting_structure": "a calculated one from the Alexandria database"}, "ground_state": {"method": "r²SCAN", "program": "our DFT code", "energy_above_hull_meV_per_atom": 82, "magnetic_order": "none"}, "run_times": {"this_property": ["Our DFT code, r²SCAN single point with Bader charges (9 atoms, 600 k-points): 25 s on 4 vCPUs (AMD EPYC)."]}}